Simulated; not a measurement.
{"formula": "ScMg3Co8", "space_group": "P3m1", "property": "electric field gradients and quadrupole couplings", "method": {"name": "r²SCAN", "program": "dft", "known_error": "In our tests on 74 crystals, none a known magnet or with a U, 83 quadrupole couplings lay typically 10% from the measured ones, but small ones can be far off, and in four salts with nearly degenerate d orbitals Fe's Mössbauer splittings were mostly 1.6 to 3 times too large."}, "notes": ["The gradients are for atoms at rest. Vzz is the tensor's principal value of largest size. A coupling is the size of eQVzz/h, for the isotope's tabulated quadrupole moment Q (Stone, IAEA, INDC(NDS)-0833, 2021). A site's number counts its element's sites in the structure's order.", "The gradients are those of the magnetic state, whose order, uneven filling of the orbitals or slight distortion can give a site a gradient or an asymmetry that the structure's symmetry forbids. Where it makes a site's atoms differ, the largest is given. An NQR line leaves out the hyperfine field of that order, which would split it.", "The remaining notes are on the crystal's structure and ground state.", "r²SCAN puts the magnetic metals Cr, Fe and Co too low in energy beside many of their compounds, so one that has been made can seem unstable, most of all where that element is among its competing phases.", "r²SCAN can give a metal moments that are too large, or that the real one lacks, and can choose the wrong order."], "caution": "Some of these results are doubtful; see the notes after them.", "values": {"sites": {"Sc": {"Vzz_1e21_V_per_m2": -0.61, "asymmetry": 0.0, "Vzz_axis": "along c (towards a neighbouring Mg)", "isotope": "45Sc", "quadrupole_coupling_size_MHz": 3.23, "highest_NQR_line_MHz": 0.693}, "Mg1": {"Vzz_1e21_V_per_m2": -0.41, "asymmetry": 0.0, "isotope": "25Mg", "quadrupole_coupling_size_MHz": 1.96, "highest_NQR_line_MHz": 0.589}, "Mg2": {"Vzz_1e21_V_per_m2": -0.07, "asymmetry": 0.0, "isotope": "25Mg", "quadrupole_coupling_size_MHz": 0.343, "highest_NQR_line_MHz": 0.103}, "Mg3": {"Vzz_1e21_V_per_m2": 0.02}, "Co1": {"Vzz_1e21_V_per_m2": -2.23, "asymmetry": 0.0, "isotope": "59Co", "quadrupole_coupling_size_MHz": 22.7, "highest_NQR_line_MHz": 4.86}, "Co2": {"Vzz_1e21_V_per_m2": -3.93, "asymmetry": 0.0, "isotope": "59Co", "quadrupole_coupling_size_MHz": 39.9, "highest_NQR_line_MHz": 8.56}, "Co3": {"Vzz_1e21_V_per_m2": -1.84, "asymmetry": 0.49, "isotope": "59Co", "quadrupole_coupling_size_MHz": 18.7, "highest_NQR_line_MHz": 3.91}, "Co4": {"Vzz_1e21_V_per_m2": -3.14, "asymmetry": 0.85, "isotope": "59Co", "quadrupole_coupling_size_MHz": 31.9, "highest_NQR_line_MHz": 6.29}}}, "structure": {"cell": {"a": 4.836, "c": 7.901}, "sites": [["Sc", "1a", 0, 0, 0], ["Mg", "1a", 0, 0, 0.3782], ["Mg", "1b", "1/3", "2/3", 0.4962], ["Mg", "1b", "1/3", "2/3", 0.8678], ["Co", "1c", "2/3", "1/3", 0.4324], ["Co", "1c", "2/3", "1/3", 0.9359], ["Co", "3d", 0.4968, 0.5032, 0.1859], ["Co", "3d", 0.8355, 0.1645, 0.6847]], "relaxed_in": "r²SCAN", "starting_structure": "a calculated one from the Alexandria database"}, "ground_state": {"method": "r²SCAN", "program": "dft", "energy_above_hull_meV_per_atom": 11, "magnetic_order": "ferromagnetic"}, "notes_on_the_results": {"notes": ["At Sc, a coarser mesh of k-points changes the gradient by 7%.", "At Mg1, Mg2, Mg3, Co1, Co2, Co3 and Co4, a coarser mesh of k-points may change the gradient by up to a quarter, or by 0.04 × 10²¹ V/m² where it is small.", "At Mg3 the asymmetry comes out as 0.00, and 25Mg's coupling and highest NQR line as 0.097 and 0.029 MHz. Only Vzz is given as a value, and it shows only that the gradient is near zero, since in a metal so small a one may be mostly the k-mesh's noise.", "Where the asymmetry is near 1, Vzz's sign and axis say little."]}, "run_times": {"this_property": ["r²SCAN single point with electric field gradients, 2 runs (12 atoms, spin-polarised): 57 s (700 k-points) and 1.7 min (1,352 k-points) on 16 vCPUs (AMD EPYC)."]}}